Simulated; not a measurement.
{"formula": "Cs2PaUSe6", "space_group": "Fm-3m", "property": "effective masses", "method": {"name": "r²SCAN+rVV10 without spin–orbit coupling or phonons, as the bare bands' conductivity masses, averaged over each edge's carriers at 300 K", "program": "The DFT code and BoltzTraP2 26.3.1", "known_error": "We have no test on magnets or on f bands, whose masses depend strongly on the functional."}, "notes": ["The distance to the next band is the least at one k-point, among the states within 0.1 eV of the edge.", "The masses are averaged over magnetic domains.", "Spin–orbit coupling splits a degenerate valence top, and in our tests on nine cubic crystals made the holes' density-of-states mass 1.8 times lighter.", "The moments are held in their order, which a real crystal may have lost at 300 K. Another order, even of nearly the same energy, can halve or double a heavy mass.", "In reality an actinide's 5f bands are much changed by spin–orbit coupling and by correlation, which are left out, so the figures for any edge that is made of them are only a rough guide.", "The remaining notes are on the crystal's structure and ground state.", "Few compounds of Pa have been made, so a missing competing phase is likelier than usual.", "A partly filled 5f shell has several states in r²SCAN, and a calculation can end in one that is up to 0.1 eV per atom above the lowest, with another gap and another ranking of the magnetic orders.", "The ground state's moments on uranium are the spins alone, without the orbital moments that spin–orbit coupling brings. The real moments on uranium, and their order, may be quite different, or they may vanish.", "r²SCAN puts the filled 5f levels of uranium too high and the empty ones too low, so the real gap may be much wider than r²SCAN's.", "With spin–orbit coupling a gap in r²SCAN+rVV10 is usually too narrow, so it needn't be nearer the real one than the gap without.", "r²SCAN+rVV10 can choose the wrong magnetic order, or give one to a crystal that really has none."], "caution": "Some of these results are doubtful; see the notes after them.", "values": {"electron_mass_mₑ": 2.5, "electron_density_of_states_mass_mₑ": 2.9, "effective_density_of_conduction_states_at_300_K_per_cm3": 1.2e+20, "distance_to_the_next_conduction_band_of_its_spin_eV": 0.02, "hole_mass_mₑ": 0.5, "hole_density_of_states_mass_mₑ": 2.4, "effective_density_of_valence_states_at_300_K_per_cm3": 9.6e+19, "distance_to_the_next_valence_band_of_its_spin_eV": 0.0}, "structure": {"cell": {"a": 10.948}, "sites": [["Cs", "8c", 0.25, 0.25, 0.25], ["Pa", "4a", 0, 0, 0], ["U", "4b", 0.5, 0.5, 0.5], ["Se", "24e", 0.2508, 0, 0]], "relaxed_in": "r²SCAN+rVV10", "starting_structure": "a calculated one from the Alexandria database"}, "ground_state": {"method": "r²SCAN+rVV10", "program": "dft", "energy_above_hull_meV_per_atom": 1, "magnetic_order": "antiferromagnetic"}, "notes_on_the_results": {"notes": ["Three bands of one spin meet at the valence top, to within 5 meV.", "The gap of these bands, 0.56 eV, is well under HSE06's, 1.03, so their edges may be other states than the real ones, or have other shapes.", "The magnetic cell is twice as large as the crystal's primitive cell. That folds the bands, so the next band can be the same one, brought from another wavevector.", "The remaining notes are on the crystal's structure and ground state.", "The ground state's band edges weren't searched for again with spin–orbit coupling, so its gap with that may be too wide."]}, "run_times": {"this_property": ["r²SCAN+rVV10 single point with band energies, 7 runs (20 atoms, 64 k-points, spin-polarised): from 19 s (bands at 16 k-points) to 4.1 min (bands at 257 k-points) on 16 vCPUs, summing to 13 min.", "BoltzTraP2, band interpolation and Boltzmann transport (20 atoms, 18 bands, 608 irreducible k-points): 15 s on 4 vCPUs (AMD EPYC).", "Together these used 3.5 vCPU-hours."]}}